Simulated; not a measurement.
{"formula": "Sc2Co", "space_group": "C2/m", "property": "magnetic ground state among collinear orders", "method": {"name": "r²SCAN", "program": "dft", "known_error": "On metals of V to Ni other than oxides and halides in our tests, it told rightly whether a magnet has a net moment or is an antiferromagnet in 82 of 96, made strong magnets' net moments 14% too large on average, and gave moments to 13 of 22 that have no magnetic order. Its competing phases and elements may have used any of our builds. Put on one zero, their energies agreed within 0.13 meV per atom in nine of ten, but about one magnetic run in fifty ended in another state."}, "notes": ["The moments are spins alone, and a site's is that within a sphere whose radius is about 0.4 of its atom's shortest bond.", "A label such as Sc1 counts that element's sites, in the structure's order.", "r²SCAN puts the magnetic metals Cr, Fe and Co too low in energy beside many of their compounds, so one that has been made can seem unstable, most of all where that element is among its competing phases.", "Plain r²SCAN's moments in the antiferromagnetic metals that we tested were about right where the measured ones are large, but 1 to 2 μB too high where those are about 2 μB or less. Plain r²SCAN also gives moments, small or large, to many metals that have no magnetic order."], "caution": "Some of these results are doubtful; see the notes after them.", "structure": {"cell": {"a": 11.271, "b": 3.287, "c": 7.411, "beta": 122.74}, "sites": [["Sc", "4i", 0.0887, 0, 0.3937], ["Sc", "4i", 0.3365, 0, 0.929], ["Co", "4i", 0.3741, 0, 0.3061]], "relaxed_in": "r²SCAN", "starting_structure": "a calculated one from the Alexandria database"}, "values": {"magnetic_order": "antiferromagnetic", "kind_of_order_is_decided_in_this_method": true, "net_moment_μB_per_formula_unit": 0.0, "site_moments_μB": {"Sc1": [0.19, -0.19], "Sc2": [0.05, -0.05], "Co": [1.04, -1.04]}, "list_of_orders": [{"order": "the ground state's order (spins opposed in none of the Co–Co pairs at 2.74 Å, all at 4.17 Å and none at 5.24 Å)", "energy_meV_per_magnetic_atom": -19.6}, {"order": "spins opposed in all of the Co–Co pairs at 2.74 Å, all at 4.17 Å and all at 5.24 Å", "energy_meV_per_magnetic_atom": -2.5}, {"order": "parallel spins on Co", "energy_meV_per_magnetic_atom": 0}, {"order": "spins opposed in none of the Co–Co pairs at 2.74 Å, none at 4.17 Å and all at 5.24 Å", "energy_meV_per_magnetic_atom": 3.8}]}, "ground_state": {"method": "r²SCAN", "program": "dft", "energy_above_hull_meV_per_atom": 46}, "notes_on_the_results": {"notes": ["By their coarse meshes of k-points, the list's energies can be several meV off.", "Spins are parallel out to 3.29 Å, and opposed in all of the Co–Co pairs at 4.17 Å and in none at 4.28 Å. The spins form (001) layers 2.4 to 3.8 Å apart, two up and two down.", "This is the lowest state found from 13 collinear starts. The list's distances and energies, per Co, are from rougher runs with fewer k-points, on the structure relaxed from parallel spins. With the two compared states relaxed and with the full k-points, this state lies 20 meV per Co below the state whose large Co spins are parallel. The list leaves out further states, from +5.1 up."]}}